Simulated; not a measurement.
{"formula": "MgPd5Ga2", "space_group": "I4/mmm", "property": "orbital make-up of the electronic states", "method": {"name": "r²SCAN, with Löwdin's projections of the states", "program": "our DFT code", "known_error": "In our tests on 61 crystals, our DFT code and VASP agreed within 0.05 eV on a centre and 1 point on a share nine times in ten, but another choice of orbitals often changes a share by 10 to 60% of itself, and typically moves a centre by 0.1 eV, or by 0.3 for an early metal's d and 0.7 for a metal's p."}, "notes": ["Our DFT code projects the states on free atoms' orbitals, made orthogonal by Löwdin's method, and our own script averages over energy, so counts and shares are approximate.", "A shell's centre is the mean energy of the middle 80% of its filled states, over all its element's atoms, and its marks are the means around their 10% and 90% points. Its count includes its share of the bonds, so a formally empty shell has one too.", "Energies are from the Fermi level, and states are counted down to −12 eV, or −17 for Ga 4s and Ga 4p. A shell may have gaps between its marks, so its centre is a mean and needn't be a level. Weight in a distant band can pull a mark far out, and the centre too.", "Densities of states are of both spins, and are converged to about 5%, except beside narrow peaks and in dips. Those at the Fermi level are averaged over about 0.1 eV, so beside a steep edge they take in its tail.", "The rest of the states lies in shells that aren't named, such as most elements' outer s, or in no orbital, as between the atoms. Most metals' empty p shells aren't projected on, so their neighbours' counts and shares take in part of that weight."], "values": {"filled_shells": {"Pd 4d": {"electrons_per_atom": 9.4, "centre_eV": -3.14, "lower_mark_eV": -4.9, "upper_mark_eV": -1.3}, "Ga 4s": {"electrons_per_atom": 1.3, "centre_eV": -6.66, "lower_mark_eV": -8.8, "upper_mark_eV": -0.9}, "Ga 4p": {"electrons_per_atom": 2.1, "centre_eV": -3.98, "lower_mark_eV": -6.2, "upper_mark_eV": -1.2}}, "states_at_the_fermi_level_per_eV_per_atom": 0.2, "mean_states_per_eV_per_atom_in_ranges_from_the_fermi_level": {"−1.5 to 0 eV": 0.63, "−0.3 to 0 eV": 0.24, "0 to 0.3 eV": 0.16, "0 to 1.5 eV": 0.33}, "shares_at_the_fermi_level_percent": {"Pd 4d": 40, "Ga 4p": 22, "Ga 4s": 14, "the rest": 24}, "states_at_the_fermi_level_per_eV_per_atom_of_its_element": {"Pd 4d": 0.13, "Ga 4s": 0.11, "Ga 4p": 0.18}}, "structure": {"cell": {"a": 5.713, "c": 7.252}, "sites": [["Mg", "2a", 0, 0, 0], ["Pd", "2b", 0, 0, 0.5], ["Pd", "8f", 0.25, 0.25, 0.25], ["Ga", "4c", 0, 0.5, 0]], "relaxed_in": "r²SCAN", "starting_structure": "a calculated one from the Alexandria database"}, "ground_state": {"method": "r²SCAN", "program": "our DFT code", "energy_above_hull_meV_per_atom": 77, "magnetic_order": "none"}, "notes_on_the_results": {"notes": ["Within 1.5 eV of the Fermi level the density of states, per eV and atom and averaged over about 0.1 eV, is highest (1.60) at the lower end of that range. Within 1.5 eV of the Fermi level it is lowest (0.16) at +0.20 eV."]}, "run_times": {"this_property": ["Our DFT code, r²SCAN single point with density of states (8 atoms, 9×9×9 k-mesh, 16×16×16 k-mesh for the density of states): 16 s on 16 vCPUs (AMD EPYC)."]}}